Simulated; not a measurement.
{"formula": "Pd4CuAu4", "space_group": "I4/mmm", "property": "relaxed structure and formation energy", "method": {"name": "r²SCAN", "program": "our DFT code", "known_error": "On alloys and other crystals with few anions or none in our tests, it missed measured formation enthalpies by 0.05 eV per atom and volumes by 1.5% on average. Its competing phases and elements may have used any of our builds. Put on one zero, their energies agreed within 0.13 meV per atom in nine of ten, but about one magnetic run in fifty ended in another state."}, "notes": ["A learned potential took the relaxation's first steps, and DFT finished it. No distortion of lower symmetry was looked for, except any that an order of spins or orbitals brings, so the crystal may be unstable against one.", "The values with spin–orbit coupling rest on a further run, with no atom moved. All the others leave it out. In our tests on six compounds, our DFT code and VASP differed by 0.01 eV per atom on average in the coupling's effect on the formation energy.", "The hull is built from a list of measured and predicted phases of these elements, in the same method. Most of those were relaxed by a learned potential and then loosely by DFT, which in a few left the potential's cell as it was.", "In our tests the cohesive energies of 22 transition metals missed by 0.4 eV per atom on average, and a compound carries its elements' errors in proportion.", "The states at the Fermi level are averaged over about 0.1 eV.", "The formation energy is relative to fcc Pd (ferromagnetic in r²SCAN, unlike the real metal; the moments lower that metal by about 10 meV per Pd atom), fcc Cu and fcc Au.", "Our list of phases has no other structure of this formula, so none was compared."], "structure": {"cell": {"a": 8.448, "c": 3.959}, "sites": [["Pd", "8i", 0.3335, 0, 0], ["Cu", "2a", 0, 0, 0], ["Au", "8h", 0.3355, 0.3355, 0]], "relaxed_in": "r²SCAN", "before_relaxation": {"source": "a calculated one from the Alexandria database", "space_group": "I4/mmm", "cell": {"a": 8.585, "c": 3.974}, "sites": [["Pd", "8i", 0.3341, 0, 0], ["Cu", "2a", 0, 0, 0], ["Au", "8h", 0.3354, 0.3354, 0]]}}, "values": {"formation_energy_eV_per_atom": -0.095, "energy_above_hull_meV_per_atom": 28, "cohesive_energy_eV_per_atom": 3.87, "band_gap_eV": 0.0, "states_at_fermi_level_per_eV_per_atom": 0.53, "unenhanced_sommerfeld_coefficient_mJ_per_K2_per_mol_of_atoms": 1.24, "density_g_per_cm3": 15.01, "volume_Å3_per_atom": 15.7, "magnetic_order": "none", "formation_energy_with_spin_orbit_eV_per_atom": -0.106, "band_gap_with_spin_orbit_eV": 0.0, "states_at_fermi_level_with_spin_orbit_per_eV_per_atom": 0.52, "dimensions_of_bonding": 3, "is_polar": false, "nearest_neighbours_Å": {"Au–Au": 2.78, "Cu–Au": 2.79, "Pd–Pd": 2.81}, "neighbours": {"Pd": "5 Pd at 2.81 Å, 6 Au (4 at 2.81 and 2 at 2.83 Å) and 1 Cu at 2.82 Å [cuboctahedron]", "Cu": "8 Au at 2.79 Å and 4 Pd at 2.82 Å [cuboctahedron]", "Au": "4 Au (2 at 2.78 and 2 at 2.84 Å), 2 Cu at 2.79 Å and 6 Pd (4 at 2.81 and 2 at 2.83 Å) [cuboctahedron]"}, "shortest_distances_of_other_pairs_Å": {"Cu–Cu": 3.96}, "lowest_mixture_of_other_formulas": [{"formula": "PdAu", "space_group": "I4_1/amd", "share_of_atoms": 0.556, "formation_energy_eV_per_atom": -0.111, "structure_is_from": "our own calculations"}, {"formula": "Pd3Cu2Au3", "space_group": "Immm", "share_of_atoms": 0.444, "formation_energy_eV_per_atom": -0.138, "structure_is_from": "OQMD"}], "energy_above_that_mixture_meV_per_atom": 28}, "notes_on_the_results": {"notes": ["No lower state came from starting with parallel spins."]}, "run_times": {"relaxation_and_ground_state": ["The learned potential PET-MAD, first guess at the structure, which DFT may not use (9 atoms): 11 s on 4 vCPUs (AMD EPYC).", "Our DFT code, r²SCAN single point, 5 runs (9 atoms): from 10 s (81 k-points, spin-polarised) to 20 s (648 k-points) on 4 vCPUs (AMD EPYC), summing to 79 s.", "Our DFT code, r²SCAN relaxation (9 atoms, 320 k-points, 5 steps): 22 s on 4 vCPUs (AMD EPYC).", "Our DFT code, r²SCAN relaxation (9 atoms, 648 k-points, 5 steps): 12 s on 16 vCPUs (AMD EPYC).", "Our DFT code, r²SCAN single point with band energies (9 atoms, 320 k-points, bands at 150 k-points): 11 s on 16 vCPUs (AMD EPYC).", "Our DFT code, r²SCAN single point with density of states (9 atoms, 192 k-points, 1,536-point k-mesh for the density of states): 14 s on 4 vCPUs (AMD EPYC).", "Our DFT code, r²SCAN+SOC single point with density of states (9 atoms, 192 k-points, 1,536-point k-mesh for the density of states): 27 s on 16 vCPUs (AMD EPYC).", "Together these used 22 vCPU-minutes."]}}